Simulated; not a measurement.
{"formula": "SrZnIn3", "space_group": "I4mm", "property": "Bader charges", "method": {"name": "r²SCAN, with Bader's analysis of the density", "program": "our DFT code", "known_error": "In our tests on over 100 crystals, our DFT code's and VASP's mean charges of an element differed by 0.01 e in the median, and by about 0.3 e at most, in perchlorates, where our DFT code's match a calculation with all the electrons."}, "notes": ["Sites are numbered by element in the order of the structure's list, and are given only where an element's atoms differ by 0.05 e or more.", "A Bader charge is not an oxidation state: in a salt it's usually smaller, and in an alloy it also counts how the atoms share the space.", "Our own script averages the atoms' charges, and gives any maximum of the density on a bond between two like atoms of a non-metal or metalloid to those atoms.", "Electrons between the atoms, as in an electride, count as an atom's unless the density has a maximum there."], "caution": "The crystal's structure or ground state is in some doubt; see the notes after the results.", "structure": {"cell": {"a": 4.626, "c": 12.11}, "sites": [["Sr", "2a", 0, 0, 0], ["Zn", "2a", 0, 0, 0.3922], ["In", "2a", 0, 0, 0.6086], ["In", "4b", 0, 0.5, 0.2638]], "relaxed_in": "r²SCAN", "starting_structure": "a calculated one from the Materials Project"}, "values": {"mean_charges_e": {"Sr": 1.39, "Zn": -0.38, "In": -0.34}, "charges_of_unlike_sites_e": {"In1": -0.55, "In2": -0.23}, "mean_basin_volumes_Å3": {"Sr": 21.3, "Zn": 21.7, "In": 28.8}}, "ground_state": {"method": "r²SCAN", "program": "our DFT code", "energy_above_hull_meV_per_atom": 0, "magnetic_order": "none"}, "notes_on_the_results": {"notes": ["The remaining notes are on the crystal's structure and ground state.", "Learned potentials relaxed some other structures of this formula and put them higher, and DFT didn't calculate them, so one may still be lower."]}, "run_times": {"this_property": ["Our DFT code, r²SCAN single point with Bader charges (5 atoms, 800 k-points): 19 s on 4 vCPUs (AMD EPYC)."]}}